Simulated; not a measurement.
{"formula": "La2CuZn5", "space_group": "Cmcm", "property": "orbital make-up of the electronic states", "method": {"name": "r²SCAN, with Löwdin's projections of the states", "program": "our DFT code", "known_error": "In our tests on 61 crystals, our DFT code and VASP agreed within 0.05 eV on a centre and 1 point on a share nine times in ten, but another choice of orbitals often changes a share by 10 to 60% of itself, and typically moves a centre by 0.1 eV, or by 0.3 for an early metal's d and 0.7 for a metal's p."}, "notes": ["Our DFT code projects the states on free atoms' orbitals, made orthogonal by Löwdin's method, and our own script averages over energy, so counts and shares are approximate.", "A shell's centre is the mean energy of the middle 80% of its filled states, over all its element's atoms, and its marks are the means around their 10% and 90% points. Its count includes its share of the bonds, so a formally empty shell has one too.", "In our tests against measurement (in arXiv:1505.05245 and arXiv:2007.11150), r²SCAN put the d states of Zn and Cd 1.6 to 3.2 eV too high.", "Energies are from the Fermi level, and states are counted down to −12 eV, or −17 for La 5d and Zn 3d. A shell may have gaps between its marks, so its centre is a mean and needn't be a level. Weight in a distant band can pull a mark far out, and the centre too.", "Densities of states are of both spins, and are converged to about 5%, except beside narrow peaks and in dips. Those at the Fermi level are averaged over about 0.1 eV, so beside a steep edge they take in its tail.", "The d shell of La is wide enough to take in part of the neighbours' states, so its weight in the filled states and at the Fermi level can be too high.", "The f shell of La is empty in the free atom, so its count is mixed in from other states, and its weight in the filled states and at the Fermi level depends much on the projection."], "caution": "Some of these results are doubtful; see the notes after them.", "values": {"filled_shells": {"La 5d": {"electrons_per_atom": 2.8, "centre_eV": -1.97, "lower_mark_eV": -5.6, "upper_mark_eV": -0.2}, "La 4f": {"electrons_per_atom": 0.2, "centre_eV": -1.33, "lower_mark_eV": -4.6, "upper_mark_eV": -0.1}, "Cu 3d": {"electrons_per_atom": 9.7, "centre_eV": -3.0, "lower_mark_eV": -3.3, "upper_mark_eV": -2.6}, "Zn 3d": {"electrons_per_atom": 10.0, "centre_eV": -7.32, "lower_mark_eV": -7.8, "upper_mark_eV": -6.9}}, "states_at_the_fermi_level_per_eV_per_atom": 0.73, "mean_states_per_eV_per_atom_in_ranges_from_the_fermi_level": {"−1.5 to 0 eV": 0.53, "−0.3 to 0 eV": 0.67, "0 to 0.3 eV": 0.69, "0 to 1.5 eV": 0.51}, "shares_at_the_fermi_level_percent": {"La 5d": 49, "La 4f": 5, "Cu 3d": 2, "Zn 3d": 1, "the rest": 43}, "states_at_the_fermi_level_per_eV_per_atom_of_its_element": {"La 5d": 1.43, "La 4f": 0.14, "Cu 3d": 0.11, "Zn 3d": 0.011}}, "structure": {"cell": {"a": 4.399, "b": 16.382, "c": 8.972}, "sites": [["La", "4a", 0, 0, 0], ["La", "4c", 0, 0.2012, 0.25], ["Cu", "4c", 0, 0.558, 0.25], ["Zn", "4c", 0, 0.4055, 0.25], ["Zn", "8f", 0, 0.1841, 0.6097], ["Zn", "8f", 0, 0.3494, 0.5191]], "relaxed_in": "r²SCAN", "starting_structure": "a calculated one from the Alexandria database"}, "ground_state": {"method": "r²SCAN", "program": "our DFT code", "energy_above_hull_meV_per_atom": 49, "magnetic_order": "none"}, "notes_on_the_results": {"notes": ["Within 1.5 eV of the Fermi level the density of states, per eV and atom and averaged over about 0.1 eV, is highest (0.73) at −0.05 eV. It stays above half of that from −1.03 to +0.83 eV. Within 1.5 eV of the Fermi level it is lowest (0.25) at +1.00 eV.", "The rest of the states lies in shells that aren't named, such as most elements' outer s, or in no orbital, as between the atoms. At the Fermi level it is so large that the named shells are a poor description. Most metals' empty p shells aren't projected on, so their neighbours' counts and shares take in part of that weight."]}, "run_times": {"this_property": ["Our DFT code, r²SCAN single point with density of states (16 atoms, 324 k-points, 2,048-point k-mesh for the density of states): 1.7 min on 16 vCPUs (AMD EPYC)."]}}